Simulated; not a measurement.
{"series": "ZnS with 12 X on cation sites, in a cell of 48 formula units, stress-free", "what_changes": "the element X", "about": "These values are gathered from the members' own records, and the series may have further members that aren't given here. A pair of members is compared in the methods that have both. The methods disagree on it if two put it in opposite orders, each by more than any stated margin, and it's otherwise too close to tell if one is within that margin. Signs are counted likewise. A percentage is null where the mean size is within the margin. Agreement between methods doesn't show that they're right.", "quantities": [{"quantity": "the rock salt phase's energy over the wurtzite phase's, in meV per formula unit", "methods_and_checks": ["DFT, from structures that the learned potential PET-MAD proposed. Each semilocal functional has its own relaxations, and any other method is a single point on those of r²SCAN+rVV10. Rock salt's cations are always quasi-random. The nearest checks against measurements follow, for r²SCAN+rVV10. The dopant's share past which rock salt is lower than wurtzite, against where it first appears in films: 33% off on 4 values (mark 25%). This missed our marks. It's 49% against 35 to 40% in AlScN, 37% against 58% in ZnMgO, and 19% against 30% in AlCrN."], "members": [{"member": "Mg", "note": "Its own record lists a doubt. In r²SCAN, the rock salt phase distorted past our own limit of 0.40 Å rms.", "r²SCAN+rVV10": 388.1, "PBEsol": 364.8, "LDA": 366.9, "HSE06": 464.0}, {"member": "Ca", "note": "Its own record lists a doubt. In r²SCAN, the rock salt phase distorted past our own limit of 0.40 Å rms. In PBEsol, the rock salt phase distorted past our own limit of 0.40 Å rms.", "r²SCAN+rVV10": 230.5, "LDA": 222.4, "HSE06": 290.3}, {"member": "Cd", "note": "No value, as the rock salt phase distorted past our own limit of 0.40 Å rms."}], "agreement": {"margin": 2.0, "all methods": {"on_each_member's_sign": {"agree": 2, "disagree": 0}, "on_each_pair's_order": {"agree": 1, "disagree": 0}}, "LDA against r²SCAN+rVV10": {"on_each_member's_sign": {"agree": 2, "disagree": 0}, "on_each_pair's_order": {"agree": 1, "disagree": 0}, "mean_difference": -14.7, "mean_absolute_difference_as_percent_of_the_mean_size": 4.7, "mean_absolute_difference_in_changes_between_members_as_percent_of_their_mean_size": 8.3}, "HSE06 against r²SCAN+rVV10": {"on_each_member's_sign": {"agree": 2, "disagree": 0}, "on_each_pair's_order": {"agree": 1, "disagree": 0}, "mean_difference": 67.8, "mean_absolute_difference_as_percent_of_the_mean_size": 21.9, "mean_absolute_difference_in_changes_between_members_as_percent_of_their_mean_size": 10.2}}}, {"quantity": "the wurtzite phase's gap, in eV", "methods_and_checks": ["DFT, from structures that the learned potential PET-MAD proposed. Each semilocal functional has its own relaxations, and any other method is a single point on those of r²SCAN+rVV10. The gap counts a defect's level. The nearest checks against measurements follow. The HSE06 gap, against AlScN, AlBN, AlYN and ZnMgO films: 12% off on 13 values (mark 10%); the changes are 39% off; 7 of 8 go the right way. This missed our marks."], "members": [{"member": "Mg", "r²SCAN+rVV10": 3.05, "r²SCAN": 3.05, "PBEsol": 2.4, "LDA": 2.43, "HSE06": 3.72}, {"member": "Ca", "r²SCAN+rVV10": 2.77, "r²SCAN": 2.79, "PBEsol": 2.22, "LDA": 2.23, "HSE06": 3.45}, {"member": "Cd", "r²SCAN+rVV10": 2.36, "r²SCAN": 2.36, "PBEsol": 1.78, "LDA": 1.78, "HSE06": 3.05}], "agreement": {"margin": 0.03, "all methods": {"on_each_member's_sign": {"agree": 3, "disagree": 0}, "on_each_pair's_order": {"agree": 3, "disagree": 0}}, "r²SCAN against r²SCAN+rVV10": {"on_each_member's_sign": {"agree": 3, "disagree": 0}, "on_each_pair's_order": {"agree": 3, "disagree": 0}, "mean_difference": 0.00667, "mean_absolute_difference_as_percent_of_the_mean_size": 0.2, "mean_absolute_difference_in_changes_between_members_as_percent_of_their_mean_size": 2.9}, "PBEsol against r²SCAN+rVV10": {"on_each_member's_sign": {"agree": 3, "disagree": 0}, "on_each_pair's_order": {"agree": 3, "disagree": 0}, "mean_difference": -0.593, "mean_absolute_difference_as_percent_of_the_mean_size": 21.8, "mean_absolute_difference_in_changes_between_members_as_percent_of_their_mean_size": 14.5}, "LDA against r²SCAN+rVV10": {"on_each_member's_sign": {"agree": 3, "disagree": 0}, "on_each_pair's_order": {"agree": 3, "disagree": 0}, "mean_difference": -0.58, "mean_absolute_difference_as_percent_of_the_mean_size": 21.3, "mean_absolute_difference_in_changes_between_members_as_percent_of_their_mean_size": 11.6}, "HSE06 against r²SCAN+rVV10": {"on_each_member's_sign": {"agree": 3, "disagree": 0}, "on_each_pair's_order": {"agree": 3, "disagree": 0}, "mean_difference": 0.68, "mean_absolute_difference_as_percent_of_the_mean_size": 24.9, "mean_absolute_difference_in_changes_between_members_as_percent_of_their_mean_size": 2.9}}}, {"quantity": "the barrier to uniform reversal by the layered hexagonal structure, in meV per formula unit", "methods_and_checks": ["DFT, from structures that the learned potential PET-MAD proposed. Each semilocal functional has its own relaxations, and any other method is a single point on those of r²SCAN+rVV10. A barrier is its top over the starting state, so it leaves out the larger climb from any lower structure on the way. Barriers have no measured values. The nearest checks against measurements follow, for r²SCAN+rVV10. The steepest slope of a uniform reversal's energy against its polarisation, in stress-free cells, against alloy films' coercive fields: 4.0 times as large on 9 values (mark 50%). This missed our marks. In clamped AlScN it's 6 times. Films switch by nuclei and moving walls. That slope's relative changes, against those of coercive fields: the changes are 39% off; 12 of 14 go the right way. This met our marks."], "members": [{"member": "Mg", "r²SCAN+rVV10": 277.3, "r²SCAN": 281.7, "PBEsol": 261.5, "LDA": 275.7, "HSE06": 272.2}, {"member": "Ca", "r²SCAN+rVV10": 199.4, "r²SCAN": 202.3, "PBEsol": 190.3, "LDA": 197.7, "HSE06": 192.9}, {"member": "Cd", "r²SCAN+rVV10": 303.6, "r²SCAN": 305.3, "PBEsol": 300.3, "LDA": 317.5, "HSE06": 301.2}], "agreement": {"margin": 2.0, "all methods": {"on_each_member's_sign": {"agree": 3, "disagree": 0}, "on_each_pair's_order": {"agree": 3, "disagree": 0}}, "r²SCAN against r²SCAN+rVV10": {"on_each_member's_sign": {"agree": 3, "disagree": 0}, "on_each_pair's_order": {"agree": 3, "disagree": 0}, "mean_difference": 3.0, "mean_absolute_difference_as_percent_of_the_mean_size": 1.2, "mean_absolute_difference_in_changes_between_members_as_percent_of_their_mean_size": 2.6}, "PBEsol against r²SCAN+rVV10": {"on_each_member's_sign": {"agree": 3, "disagree": 0}, "on_each_pair's_order": {"agree": 3, "disagree": 0}, "mean_difference": -9.4, "mean_absolute_difference_as_percent_of_the_mean_size": 3.6, "mean_absolute_difference_in_changes_between_members_as_percent_of_their_mean_size": 12.0}, "LDA against r²SCAN+rVV10": {"on_each_member's_sign": {"agree": 3, "disagree": 0}, "on_each_pair's_order": {"agree": 3, "disagree": 0}, "mean_difference": 3.53, "mean_absolute_difference_as_percent_of_the_mean_size": 2.2, "mean_absolute_difference_in_changes_between_members_as_percent_of_their_mean_size": 15.0}, "HSE06 against r²SCAN+rVV10": {"on_each_member's_sign": {"agree": 3, "disagree": 0}, "on_each_pair's_order": {"agree": 3, "disagree": 0}, "mean_difference": -4.67, "mean_absolute_difference_as_percent_of_the_mean_size": 1.8, "mean_absolute_difference_in_changes_between_members_as_percent_of_their_mean_size": 3.9}}}, {"quantity": "the barrier on the lowest free path found, in meV per formula unit", "methods_and_checks": ["DFT, from structures that the learned potential PET-MAD proposed. Each semilocal functional has its own relaxations, and any other method is a single point on those of r²SCAN+rVV10. A barrier is its top over the starting state, so it leaves out the larger climb from any lower structure on the way. On a free path the rows of atoms needn't reverse in step, so its barrier depends on the cell's size. The main method is r²SCAN+rVV10. The other methods have only the saddle that is highest in the main one. Barriers have no measured values. The nearest checks against measurements follow, for r²SCAN+rVV10. The steepest slope of a uniform reversal's energy against its polarisation, in stress-free cells, against alloy films' coercive fields: 4.0 times as large on 9 values (mark 50%). This missed our marks. In clamped AlScN it's 6 times. Films switch by nuclei and moving walls. That slope's relative changes, against those of coercive fields: the changes are 39% off; 12 of 14 go the right way. This met our marks."]}, {"quantity": "the polarisation that reverses by the layered hexagonal structure, in μC/cm²", "methods_and_checks": ["DFT, from structures that the learned potential PET-MAD proposed. Each semilocal functional has its own relaxations, and any other method is a single point on those of r²SCAN+rVV10. The nearest checks against measurements follow, for r²SCAN+rVV10. The polarisation, against the remanent one of AlScN, AlBN, AlYN, AlGdN, GaScN and ZnMgO films: 7% off on 15 values (mark 10%); the changes are 37% off; 6 of 6 go the right way. This met our marks."], "members": [{"member": "Mg", "r²SCAN+rVV10": 61.8, "r²SCAN": 61.3, "PBEsol": 61.9, "LDA": 63.5}, {"member": "Ca", "r²SCAN+rVV10": 53.7, "r²SCAN": 53.2, "PBEsol": 54.5, "LDA": 55.9}, {"member": "Cd", "r²SCAN+rVV10": 61.1, "r²SCAN": 60.4, "PBEsol": 61.4, "LDA": 63.0}], "agreement": {"margin": 0.3, "all methods": {"on_each_member's_sign": {"agree": 3, "disagree": 0}, "on_each_pair's_order": {"agree": 3, "disagree": 0}}, "r²SCAN against r²SCAN+rVV10": {"on_each_member's_sign": {"agree": 3, "disagree": 0}, "on_each_pair's_order": {"agree": 3, "disagree": 0}, "mean_difference": -0.567, "mean_absolute_difference_as_percent_of_the_mean_size": 1.0, "mean_absolute_difference_in_changes_between_members_as_percent_of_their_mean_size": 2.5}, "PBEsol against r²SCAN+rVV10": {"on_each_member's_sign": {"agree": 3, "disagree": 0}, "on_each_pair's_order": {"agree": 3, "disagree": 0}, "mean_difference": 0.4, "mean_absolute_difference_as_percent_of_the_mean_size": 0.7, "mean_absolute_difference_in_changes_between_members_as_percent_of_their_mean_size": 8.6}, "LDA against r²SCAN+rVV10": {"on_each_member's_sign": {"agree": 3, "disagree": 0}, "on_each_pair's_order": {"agree": 3, "disagree": 0}, "mean_difference": 1.93, "mean_absolute_difference_as_percent_of_the_mean_size": 3.3, "mean_absolute_difference_in_changes_between_members_as_percent_of_their_mean_size": 6.2}}}]}